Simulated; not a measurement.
{"material": "amorphous Sn₅₁Zn₄₉ oxide", "family": "amorphous oxide semiconductors", "design": {"base": "Zn", "second": "Sn", "second_percent": 51, "third": null, "third_percent": 0, "fourth": null, "fourth_percent": 0}, "nominal_atomic_percent": {"O": 60.16, "Sn": 20.32, "Zn": 19.52}, "method": "One cell of this glass, which learned potentials quenched from the melt and DFT then relaxed. One cell's values scatter about the glass's. Springs kept the hot anions from pairing. So fast a quench leaves more disorder than a real glass has, and the composition may really crystallise or unmix. VASP then calculated the cells in r²SCAN+rVV10 at one k-point, without spin. A cell counts as relaxed if no force is over 0.15 eV/Å. A learned potential proposes how the ions follow a strain or a field, and directions in which it slides are pinned. That can leave one cell's modulus a fifth too high. The moduli are Voigt's averages, an upper bound. Neighbours are counted within 1.32 times the cation's usual distance to its three nearest anions, and their means are over the cations. The mean bond length averages each kind of bond's median. The formation energy is from the elements' crystals and molecules, whose runs had their own cutoff and k-meshes, with no correction. The electrons' responses are plain r²SCAN's. The spectrum is of independent electrons on a finer mesh, with the empty bands raised by HSE06's shift. Tauc's line is fitted where α is 30,000 to 200,000 per cm, and no gap is given where it ends well below the cells' lowest transitions. The index is at 633 nm, from ε∞ in a finite field, with that spectrum's dispersion.", "check_against_measurements": {"summary": "Against measurements on dense films and bulk glasses of oxides and oxynitrides, this method's mean error, and its root-mean-square error in a change, were: density 1% low and 5% (45 cases); Young's modulus 18% low and 21% (29 cases); index 1% high and 3% (34 cases); dielectric constant κ 3% low and 37% (76 cases); Tauc gap 13% low and 23% (31 cases, and 1 with no value). Over amorphous materials of all sorts, they were 1% high and 2% for 50 bond lengths, and 1% high and 13% for 53 coordination numbers. No formation energy or thermal conductivity was compared.", "properties": {"density": {"bar": "met", "least_change_taken_as_resolved": "12%"}, "Young's modulus": {"bar": "missed, with an error in a change of 21% (23% among films), against a bar of 11% and 64% for predicting no change", "least_change_taken_as_resolved": "26%"}, "refractive index": {"bar": "missed, with an error in a change of 4.1% among films, against a bar of 3.5% and 19% for predicting no change", "least_change_taken_as_resolved": "7%"}, "dielectric constant κ": {"bar": "missed, with an error in a change of 37% (45% among films), against a bar of 15% and 90% for predicting no change", "least_change_taken_as_resolved": "57%"}, "mean bond length": {"bar": "missed, with an error in a change of 2.7% among films, against a bar of 2% and 22% for predicting no change", "least_change_taken_as_resolved": "4%"}, "mean coordination number": {"bar": "missed, with an error in a change of 13% (15% among films), against a bar of 10% and 69% for predicting no change", "least_change_taken_as_resolved": "17%"}}}, "atoms_in_the_cell": {"O": 59, "Sn": 20, "Zn": 19}, "density_g_per_cm3": 6.203, "youngs_modulus_gpa": 120.668, "mean_coordination": 5.128, "mean_bond_length_angstrom": 2.036, "formation_energy_ev_per_atom": -1.683, "bulk_modulus_gpa": 119.075, "shear_modulus_gpa": 45.326, "failures": [], "structure_from_the_learned_potential": {"cubic_cell_side_angstrom": 10.718, "positions_angstrom": {"O": [[6.618, 1.794, 10.363], [6.345, 0.781, 4.405], [5.989, 5.785, 2.544], [5.647, 3.76, 4.593], [2.744, 4.173, 4.661], [1.784, 0.182, 0.518], [7.727, 0.116, 7.247], [0.163, 3.425, 4.436], [1.139, 6.459, 5.713], [0.759, 1.309, 9.182], [9.614, 7.235, 3.952], [2.8, 1.528, 4.904], [8.818, 10.289, 9.574], [4.608, 10.559, 9.377], [9.335, 5.162, 5.986], [6.577, 3.196, 1.955], [4.951, 9.854, 6.552], [6.182, 7.421, 0.476], [8.996, 2.639, 8.369], [9.305, 10.0, 4.634], [4.397, 0.795, 2.013], [3.563, 3.442, 2.099], [8.747, 6.69, 1.339], [6.71, 8.564, 3.521], [1.736, 9.745, 5.86], [7.523, 7.938, 6.449], [1.473, 8.573, 2.668], [7.788, 2.776, 5.867], [0.817, 5.914, 2.667], [0.951, 3.117, 1.713], [8.831, 4.491, 3.149], [3.176, 1.675, 7.821], [9.437, 1.522, 1.096], [3.89, 9.586, 3.632], [8.974, 7.103, 8.607], [3.24, 7.594, 6.696], [4.241, 7.436, 9.243], [2.32, 4.364, 9.58], [1.244, 6.836, 8.498], [9.272, 9.248, 1.801], [8.769, 1.639, 3.65], [3.89, 4.401, 7.069], [8.263, 4.601, 10.557], [6.511, 10.032, 1.128], [3.043, 6.185, 0.754], [7.035, 4.869, 7.889], [3.468, 8.856, 0.738], [5.405, 6.316, 5.995], [5.74, 2.576, 7.926], [5.284, 4.165, 10.194], [0.838, 3.595, 7.114], [3.52, 2.088, 10.402], [10.222, 9.429, 7.454], [10.122, 1.249, 6.282], [0.428, 7.344, 0.23], [6.42, 8.729, 8.703], [1.065, 0.668, 3.14], [3.803, 6.493, 3.866], [2.044, 9.264, 8.849]], "Sn": [[2.568, 10.174, 2.173], [1.289, 8.313, 7.118], [9.846, 0.71, 8.266], [10.46, 7.67, 2.126], [2.281, 7.62, 10.125], [7.591, 5.026, 1.699], [1.976, 2.664, 3.455], [7.274, 3.376, 9.297], [2.642, 0.424, 9.385], [5.044, 2.401, 0.944], [5.676, 10.277, 3.026], [5.249, 8.98, 10.412], [3.111, 5.885, 5.658], [3.87, 3.326, 8.852], [5.919, 4.071, 6.457], [10.51, 5.489, 4.349], [8.331, 8.92, 8.094], [9.736, 3.251, 6.377], [5.154, 7.98, 7.269], [8.137, 0.743, 5.367]], "Zn": [[0.426, 10.706, 4.962], [7.545, 8.276, 1.62], [2.556, 6.943, 2.522], [1.167, 5.021, 8.21], [8.32, 8.358, 4.735], [7.141, 2.809, 3.786], [5.668, 7.034, 4.041], [9.45, 6.474, 10.263], [3.49, 10.443, 5.432], [5.679, 0.487, 7.801], [9.677, 0.182, 2.634], [9.784, 2.936, 2.519], [4.533, 4.617, 3.278], [2.401, 2.728, 6.334], [2.194, 4.368, 0.812], [4.922, 6.031, 0.057], [8.209, 6.198, 7.104], [7.958, 0.53, 0.337], [0.485, 1.61, 0.414]]}}, "structure_relaxed_by_dft": {"cubic_cell_side_angstrom": 10.687, "positions_angstrom": {"O": [[6.588, 1.774, 10.336], [6.307, 0.777, 4.414], [5.983, 5.778, 2.56], [5.581, 3.719, 4.583], [2.692, 4.168, 4.648], [1.766, 0.176, 0.509], [7.715, 0.122, 7.236], [0.149, 3.398, 4.421], [1.13, 6.456, 5.688], [0.76, 1.31, 9.137], [9.6, 7.217, 3.935], [2.836, 1.524, 4.859], [8.809, 10.254, 9.559], [4.591, 10.52, 9.351], [9.315, 5.155, 5.971], [6.557, 3.198, 1.941], [4.963, 9.823, 6.529], [6.18, 7.385, 0.473], [8.967, 2.63, 8.343], [9.281, 9.972, 4.61], [4.374, 0.798, 2.019], [3.544, 3.438, 2.086], [8.733, 6.671, 1.343], [6.695, 8.549, 3.516], [1.743, 9.725, 5.846], [7.496, 7.925, 6.441], [1.46, 8.562, 2.679], [7.753, 2.783, 5.852], [0.835, 5.887, 2.646], [0.932, 3.115, 1.7], [8.801, 4.48, 3.153], [3.162, 1.659, 7.782], [9.402, 1.533, 1.075], [3.875, 9.534, 3.623], [8.964, 7.08, 8.589], [3.24, 7.58, 6.673], [4.24, 7.402, 9.211], [2.302, 4.356, 9.569], [1.248, 6.814, 8.469], [9.253, 9.234, 1.772], [8.715, 1.633, 3.624], [3.876, 4.401, 7.057], [8.253, 4.582, 10.528], [6.483, 10.005, 1.134], [3.046, 6.18, 0.758], [7.006, 4.853, 7.878], [3.46, 8.836, 0.739], [5.418, 6.285, 5.985], [5.713, 2.561, 7.902], [5.266, 4.143, 10.168], [0.836, 3.578, 7.095], [3.506, 2.067, 10.363], [10.197, 9.4, 7.42], [10.091, 1.246, 6.255], [0.437, 7.31, 0.221], [6.412, 8.711, 8.691], [1.052, 0.672, 3.128], [3.801, 6.477, 3.868], [2.041, 9.234, 8.812]], "Sn": [[2.56, 10.154, 2.165], [1.282, 8.282, 7.084], [9.814, 0.706, 8.234], [10.439, 7.653, 2.108], [2.282, 7.596, 10.089], [7.574, 5.023, 1.699], [1.973, 2.656, 3.431], [7.252, 3.356, 9.273], [2.632, 0.417, 9.352], [5.02, 2.396, 0.939], [5.649, 10.246, 3.031], [5.242, 8.95, 10.389], [3.098, 5.864, 5.65], [3.837, 3.316, 8.824], [5.906, 4.045, 6.436], [10.49, 5.469, 4.327], [8.317, 8.893, 8.082], [9.709, 3.244, 6.35], [5.149, 7.955, 7.254], [8.108, 0.74, 5.349]], "Zn": [[0.428, 10.672, 4.944], [7.528, 8.257, 1.623], [2.57, 6.952, 2.525], [1.144, 5.001, 8.198], [8.305, 8.325, 4.727], [7.099, 2.808, 3.772], [5.669, 7.015, 4.053], [9.425, 6.412, 10.235], [3.496, 10.418, 5.427], [5.675, 0.491, 7.797], [9.656, 0.187, 2.616], [9.748, 2.924, 2.505], [4.512, 4.619, 3.258], [2.389, 2.712, 6.294], [2.145, 4.405, 0.834], [4.911, 5.999, 0.06], [8.182, 6.177, 7.093], [7.933, 0.517, 0.346], [0.482, 1.624, 0.39]]}}, "run_times": ["melt and quench on the learned potential PET-MAD-S 1.6 (with VASP's single points, to correct its pressure), 6 runs (98 to 100 atoms): 1,835 to 3,800 s each on 16 vCPUs (AMD EPYC, Intel Xeon).", "r²SCAN+rVV10 relaxation in VASP, 6 runs (98 to 100 atoms): 614 to 2,102 s each on 16 vCPUs (AMD EPYC, Intel Xeon).", "r²SCAN response to a field in VASP, 4 runs (98 to 100 atoms): 1,314 to 4,742 s each on 16 vCPUs (AMD EPYC, Intel Xeon).", "r²SCAN+rVV10 force constants in VASP, 4 runs (98 to 100 atoms): 1,503 to 3,059 s each on 16 vCPUs (AMD EPYC, Intel Xeon).", "r²SCAN+rVV10 elastic constants in VASP, 6 runs (98 to 100 atoms): 2,232 to 4,929 s each on 16 vCPUs (AMD EPYC, Intel Xeon).", "HSE06 levels in VASP, 4 runs (98 to 100 atoms): 208 to 422 s each on 16 vCPUs (AMD EPYC, Intel Xeon).", "r²SCAN optical spectrum in VASP, 4 runs (98 to 100 atoms): 1,428 to 1,969 s each on 16 vCPUs (AMD EPYC, Intel Xeon)."]}